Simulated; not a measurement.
{"formula": "Zr2VAl", "space_group": "P4/mmm", "property": "Bader charges", "method": {"name": "r²SCAN, with Bader's analysis of the density", "program": "our DFT code", "known_error": "In our tests on over 100 crystals, our DFT code's and VASP's mean charges of an element differed by 0.01 e in the median, and by about 0.3 e at most, in perchlorates, where our DFT code's match a calculation with all the electrons."}, "notes": ["A Bader charge is not an oxidation state: in a salt it's usually smaller, and in an alloy it also counts how the atoms share the space.", "Our own script averages the atoms' charges, and gives any maximum of the density on a bond between two like atoms of a non-metal or metalloid to those atoms.", "Electrons between the atoms, as in an electride, count as an atom's unless the density has a maximum there.", "The remaining notes are on the crystal's structure and ground state.", "r²SCAN can give a metal moments that are too large, or that the real one lacks, and can choose the wrong order."], "structure": {"cell": {"a": 3.439, "c": 6.509}, "sites": [["Zr", "2g", 0, 0, 0.2441], ["V", "1c", 0.5, 0.5, 0], ["Al", "1d", 0.5, 0.5, 0.5]], "relaxed_in": "r²SCAN", "starting_structure": "a calculated one from the Alexandria database"}, "values": {"mean_charges_e": {"Zr": 0.78, "V": -0.5, "Al": -1.07}, "mean_basin_volumes_Å3": {"Zr": 17.9, "V": 18.8, "Al": 22.3}}, "ground_state": {"method": "r²SCAN", "program": "our DFT code", "energy_above_hull_meV_per_atom": 51, "magnetic_order": "ferromagnetic"}, "run_times": {"this_property": ["Our DFT code, r²SCAN single point with Bader charges (4 atoms, 3,136 k-points, spin-polarised): 38 s on 4 vCPUs (AMD EPYC)."]}}